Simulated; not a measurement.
{"fragment": "HN(CH3)2", "formula": "C2H7N", "face": "Ni₂Al₃(10-11)", "about": "Part of a network of reactions for the thermal atomic layer deposition of Ni2Al3 on itself. The slab was cut from the crystal at rev-vdW-DF2's lattice (a = 4.023, c = 4.895 Å), and is 8.5 Å thick, with its lowest 56% of atoms held and Al outermost. In rev-vdW-DF2 it had the lowest surface energy of 27 endings of 9 low-index faces that aren't polar, each in its smallest cell, at chemical potentials midway between those of the film's equilibria with its two neighbouring solids. In rev-vdW-DF2's tests of this slab with Cl, CO and an adatom, a finer k-mesh than the energies' moved an energy of adsorption by up to 0.01 eV (0.9%), a wider cell (where the site was the same) by 0.01 eV (0.9%), and more held layers by 0.04 eV (2.9%), where the percentages are of those energies' mean size.", "method": "Plane-wave PAW DFT. rev-vdW-DF2 made the structures and vibrations, from starts that learned potentials proposed, and r²SCAN+rVV10, optB88-vdW and RPBE are single points on those structures. optB88-vdW is close kin to rev-vdW-DF2, so their agreement shows little, and RPBE has no dispersion, so it binds large fragments too weakly. A star marks what is adsorbed. Each fragment is alone in its cell on a clean face, where a film that grows is crowded and rough. Energies are electronic, with no zero-point energy unless they say so. The slab is Al60Ni30, with its lowest 50 atoms held, in a cell of 1.21 nm² by 25 Å, with a dipole correction. Its k-mesh is 2×2 shifted for structures and 3×3 for energies, which are extrapolated from a Gaussian smearing of 0.2 eV. Each energy had a search for lower electronic states. rev-vdW-DF2's also tested for a magnet, and the other methods have spin only where it found one. Free molecules and solids were relaxed in rev-vdW-DF2 too, in cells and meshes of their own, and each method has one cutoff for them and the slab. Atoms count as bonded within 1.22 times the sum of their covalent radii plus 0.1 Å, and hollows of different stacking aren't told apart. Wavenumbers are with the slab held still, so by the reduced mass the stretch of a bond to one of its atoms is too low, by up to about half where that atom is much the lighter.", "search": "The learned potential PET-MAD relaxed 112 starts, which were made by docking it at random sites. It then tried 64 changes to the lowest. Another learned potential relaxed 144 more starts. DFT relaxed 4 of the proposed structures.", "known_errors": ["Against 9 binding energies of H, O and small molecules on Ru, Rh and Ir, derived from measurements, the mean absolute error was 0.33 eV (29% of the mean size) in rev-vdW-DF2, 0.49 (43%) in r²SCAN+rVV10, 0.33 (29%) in optB88-vdW and 0.29 (25%) in RPBE. In rev-vdW-DF2, all of them were too strong. RPBE's error is mostly that of NH₃ and two alkanes, which it binds too weakly or not at all. In rev-vdW-DF2, 7 differences between them of over 0.2 eV (0.61 on average) were 25% off, and 100% had the right sign. So rev-vdW-DF2 missed our pass mark (0.2 eV and 25%, with differences under 50% off and 85% right in sign). Trends between faces are barely tested. No measured case had a halogen, a precursor or a large ligand, or was on Mo or a compound.", "A random 75 early fragments were searched again, about three times as hard and from another seed. In rev-vdW-DF2 that found a state over 0.1 eV lower (3% of a mean formation energy) in 6 of them, by at most 0.8 eV. The larger ones among them had had about 50 to 65 starts on PET-MAD, where later ones have 112."], "adsorption_energy_eV": {"reaction": "HN(CH3)2(g) → HN(CH3)2*", "rev-vdW-DF2": -1.34, "r²SCAN+rVV10": -1.43, "optB88-vdW": -1.37, "RPBE": -0.67, "range": "0.76 eV, 63% of their mean size (0.09 eV without RPBE)", "signs": "agree"}, "formation_energy_eV": {"reaction": "2 CH4(g) + NH3(g) → HN(CH3)2* + 2 H2(g)", "rev-vdW-DF2": 0.55, "r²SCAN+rVV10": 0.68, "optB88-vdW": 0.51, "RPBE": 1.52, "range": "1.01 eV, 124% of their mean size (0.17 eV without RPBE)", "signs": "agree"}, "desorption": {"about": "Whole, by detailed balance with an ideal gas, assuming that every collision sticks with no barrier, on 15 sites a nm². It may react sooner. The adsorbate's atoms vibrate harmonically on a rigid slab, with imaginary modes and those under 50 cm⁻¹ raised to that, which understates the entropy of what is loosely bound.", "°C": [200, 300, 400], "rev-vdW-DF2_zero_point_change_on_adsorbing_eV": 0.07, "free_energy_of_adsorption_at_10_Pa_eV": {"rev-vdW-DF2": [-0.04, 0.22, 0.47], "r²SCAN+rVV10": [-0.13, 0.12, 0.37], "optB88-vdW": [-0.07, 0.19, 0.44], "RPBE": [0.63, 0.88, 1.14]}, "log10_rate_constant_per_s": {"rev-vdW-DF2": [3.7, 5.9, 7.5], "r²SCAN+rVV10": [2.7, 5.1, 6.8], "optB88-vdW": [3.4, 5.7, 7.3], "RPBE": [10.8, 11.8, 12.5], "range": [8.1, 6.7, 5.7], "range_without_RPBE": [1.0, 0.8, 0.7]}}, "in_rev-vdW-DF2": {"bonded": "N to 1 Al", "bonds_to_the_slab_Å": {"N5–Al(s)": [2.11]}, "own_bonds_Å": {"C1–N5": 1.48, "N5–C7": 1.48}, "bader_charge_e": -0.14, "bader_charges_e": {"C1": 0.29, "N5": -1.16, "C7": 0.29}, "work_function_eV": {"clean": 3.87, "with_it": 3.13}, "largest_move_of_a_slab_atom_Å": 0.29, "wavenumbers_cm-1": "50 76 87 185 219 222 238 368 431 872 992 1001 1034 1094 1191 1230 1377 1388 1410 1420 1437 1441 1446 2929 2932 3003 3005 3021 3022 3206", "poses_and_their_eV_above_it_on_the_structures_mesh": [["N to 1 Al", 0.0], ["N to 1 Al", 0.03], ["N to 1 Al", 0.08]], "structure_Å": "C1 0.00 0.00 2.98; H2 -0.56 0.80 2.47; H3 -0.62 -0.91 2.98; H4 0.22 0.30 4.01; N5 1.25 -0.27 2.23; H6 1.78 0.61 2.17; C7 2.09 -1.25 2.97; H8 1.58 -2.22 2.98; H9 3.06 -1.36 2.46; H10 2.25 -0.91 4.01; Al(s) 1.00 -0.69 0.18"}, "run_times": ["a search for a fragment's poses with the learned potential PET-MAD (100 atoms): 636 s on 16 vCPUs (AMD EPYC).", "relaxations with a learned potential, and not DFT (100 atoms): 19 s on one shared H100.", "rev-vdW-DF2 relaxation of a slab, 5 runs (90 to 100 atoms): 31 to 146 s each on 16 vCPUs (AMD EPYC).", "rev-vdW-DF2 single point on a slab, with a search for lower electronic states, 3 runs (90 to 100 atoms): 43 to 650 s each on 16 vCPUs (AMD EPYC, Intel Xeon).", "r²SCAN+rVV10 single point on a slab, with a search for lower electronic states, 2 runs (90 to 100 atoms): 135 to 187 s each on 16 vCPUs (AMD EPYC).", "optB88-vdW single point on a slab, with a search for lower electronic states, 2 runs (90 to 100 atoms): 32 to 82 s each on 16 vCPUs (AMD EPYC, Intel Xeon).", "RPBE single point on a slab, with a search for lower electronic states, 2 runs (90 to 100 atoms): 41 to 42 s each on 16 vCPUs (AMD EPYC).", "rev-vdW-DF2 force constants of an adsorbate by finite differences in the DFT code, 2 runs (100 atoms): 630 to 813 s each on 16 vCPUs (Intel Xeon)."]}